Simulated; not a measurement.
{"formula": "Sn4SbP2", "space_group": "R-3m", "property": "relaxed structure and formation energy", "method": {"name": "r²SCAN+rVV10", "program": "dft"}, "notes": ["A learned potential took the relaxation's first steps, and DFT finished it. No distortion of lower symmetry was looked for, except any that an order of spins or orbitals brings, so the crystal may be unstable against one.", "The values with spin–orbit coupling rest on a further run, with no atom moved. All the others leave it out.", "The hull is built from a list of measured and predicted phases of these elements, in the same method. Most of those were relaxed by a learned potential and then loosely by DFT, which in a few left the potential's cell as it was.", "The states at the Fermi level are averaged over about 0.1 eV.", "A label such as Sn1 counts that element's sites, in the structure's order.", "Our list of phases has no other structure of this formula, so none was compared."], "values": {"formation_energy_eV_per_atom": 0.008, "energy_above_hull_meV_per_atom": 49, "cohesive_energy_eV_per_atom": 3.39, "band_gap_eV": 0.0, "states_at_fermi_level_per_eV_per_atom": 0.26, "unenhanced_sommerfeld_coefficient_mJ_per_K2_per_mol_of_atoms": 0.61, "density_g_per_cm3": 6.27, "volume_Å3_per_atom": 24.91, "magnetic_order": "none", "formation_energy_with_spin_orbit_eV_per_atom": 0.013, "band_gap_with_spin_orbit_eV": 0.0, "states_at_fermi_level_with_spin_orbit_per_eV_per_atom": 0.27, "dimensions_of_bonding": 3, "is_polar": false, "nearest_neighbours_Å": {"Sn–P": 2.71, "Sn–Sb": 2.99}, "neighbours": {"Sn1": "3 P at 2.71 Å and 3 Sn at 3.26 Å", "Sn2": "3 P at 2.94 Å and 3 Sb at 2.99 Å", "Sb": "6 Sn at 2.99 Å [octahedron, angles 86 to 94°]", "P": "6 Sn (3 at 2.71 and 3 at 2.94 Å) [PSn₆ octahedron, angles 87 to 98°]"}, "lowest_mixture_of_other_formulas": [{"formula": "SnP", "space_group": "P-3", "share_of_atoms": 0.571, "formation_energy_eV_per_atom": -0.064, "structure_is_from": "our own calculations"}, {"formula": "SnSb", "space_group": "C2/m", "share_of_atoms": 0.286, "formation_energy_eV_per_atom": -0.014, "structure_is_by_analogy": true}, {"formula": "Sn", "share_of_atoms": 0.143}], "energy_above_that_mixture_meV_per_atom": 49}, "structure": {"cell": {"a": 4.088, "c": 36.157}, "sites": [["Sn", "6c", 0, 0, 0.1356], ["Sn", "6c", 0, 0, 0.2827], ["Sb", "3a", 0, 0, 0], ["P", "6c", 0, 0, 0.4323]], "relaxed_in": "r²SCAN+rVV10", "before_relaxation": {"source": "a calculated one from the Open Quantum Materials Database", "space_group": "R-3m", "cell": {"a": 4.135, "c": 36.768}, "sites": [["Sn", "6c", 0, 0, 0.1349], ["Sn", "6c", 0, 0, 0.2826], ["Sb", "3a", 0, 0, 0], ["P", "6c", 0, 0, 0.432]]}}, "notes_on_the_results": {"notes": ["Through its 3 P, each Sn shares edges with 3 Sn, and corners with 9 Sn (Sn–P–Sn 88 to 173°). That count leaves out Sb.", "The formation energy is relative to grey Sn, rhombohedral Sb and black P (measured enthalpies usually start from red P or else from white P, which lies higher).", "No moments survive from a start with parallel spins."], "on_the_method": {"known_error": "On compounds with a large volume per atom in our tests, it missed measured formation enthalpies by 0.06 eV per atom and volumes by 1.7% on average. Its competing phases and elements may have used any of our builds. Put on one zero, their energies agreed within 0.13 meV per atom in nine of ten, but about one magnetic run in fifty ended in another state."}}, "run_times": {"relaxation_and_ground_state": ["The learned potential PET-MAD, first guess at the structure, which DFT may not use (7 atoms): 15 s on 4 vCPUs (AMD EPYC).", "r²SCAN+rVV10 single point, 3 runs (7 atoms): from 7 s (64 k-points, spin-polarised) to 13 s (196 k-points, spin-polarised, light settings) on 4 vCPUs (AMD EPYC), summing to 29 s.", "r²SCAN+rVV10 relaxation, 2 runs (7 atoms, 6 steps): 10 s (256 k-points) and 11 s (675 k-points) on 16 vCPUs (AMD EPYC).", "r²SCAN+rVV10 single point with band energies (7 atoms, 338 k-points, bands at 140 k-points): 11 s on 16 vCPUs (AMD EPYC).", "r²SCAN+rVV10 single point with density of states (7 atoms, 98 k-points, 784-point k-mesh for the density of states): 19 s on 4 vCPUs (AMD EPYC).", "r²SCAN+rVV10+SOC single point with density of states (7 atoms, 98 k-points, 784-point k-mesh for the density of states): 12 s on 16 vCPUs (AMD EPYC).", "Together these used 16 vCPU-minutes."]}}